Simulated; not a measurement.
{"series": "recombinative desorption, as the site changes (reaction: H* + H* → H₂(g); crystal: GaP; face: (110); cover of the other sites: none)", "what_changes": "the site", "about": "These values are gathered from the members' own records, and the series may have further members that aren't given here. A pair of members is compared in the methods that have both. The methods disagree on it if two put it in opposite orders, each by more than any stated margin, and it's otherwise too close to tell if one is within that margin. Signs are counted likewise. A percentage is null where the mean size is within the margin. Agreement between methods doesn't show that they're right.", "quantities": [{"quantity": "the barrier from the lowest earlier minimum on the surface to the saddle, in eV", "methods_and_checks": ["Plane-wave PAW DFT on slabs in VASP 6.6.1, with no zero-point terms. A learned potential proposed the structures, r²SCAN+rVV10 converged them, and any other method is a single point on those. This sort of step missed our check against measurements. Against 6 measured barriers to the desorption of H₂ from Si, Ge and diamond, and of HCl and HBr from Ge, with zero-point terms added and the lowest of our mechanisms for each, r²SCAN+rVV10 was off by 0.33 eV on average (15% of their mean size), and too high in 4. On the same structures the error was 0.34 eV (15%) in HSE06-D3(BJ), 0.43 eV (19%) in rev-vdW-DF2, 0.49 eV (21%) in RPBE. Of 8 differences over 0.3 eV between those cases, r²SCAN+rVV10 had the right sign in 8, and was off by 0.63 eV (39%) on average. Most of the references rest on desorption peaks with an assumed prefactor, and are uncertain by about 15%. The largest misses, on diamond, are each for one mechanism. These checks, and any counts of repeated searches, are from calculations in our DFT code, another code. On our DFT code's structures for 81 cases, VASP's barriers and energies differed from that code's by a mean 0.016 eV in r²SCAN+rVV10 (1.4% of their mean size), by 0.009 eV or less in HSE06-D3(BJ) and RPBE (under 1%), and by 0.031 eV in rev-vdW-DF2 (3%). In the 38 quickest of 64 cases that were repeated whole, r²SCAN+rVV10's values differed by a median 0.013 eV (1%). But three of those searches ended with another path or site, and had values up to fourfold, or 1.5 eV, apart. RPBE has no dispersion term, so can put a state that dispersion binds, as it does a large adsorbed molecule, far too high. The methods' agreement is therefore also counted without it."], "members": [{"member": "at two bonded surface atoms (Ga–H and P–H)", "note": "Its own record lists a doubt.", "r²SCAN+rVV10": 1.69, "HSE06-D3(BJ)": 1.76, "rev-vdW-DF2": 1.62, "RPBE": 1.62}, {"member": "at two top atoms that face each other across a trough (Ga–H and P–H)", "note": "Its own record lists a doubt.", "r²SCAN+rVV10": 0.77, "HSE06-D3(BJ)": 0.85, "rev-vdW-DF2": 0.68, "RPBE": 0.7}], "agreement": {"margin": 0.03, "all methods but RPBE": {"on_each_member's_sign": {"agree": 2, "disagree": 0}, "on_each_pair's_order": {"agree": 1, "disagree": 0}}, "all methods": {"on_each_member's_sign": {"agree": 2, "disagree": 0}, "on_each_pair's_order": {"agree": 1, "disagree": 0}}, "HSE06-D3(BJ) against r²SCAN+rVV10": {"on_each_member's_sign": {"agree": 2, "disagree": 0}, "on_each_pair's_order": {"agree": 1, "disagree": 0}, "mean_difference": 0.075, "mean_absolute_difference_as_percent_of_the_mean_size": 6.1, "mean_absolute_difference_in_changes_between_members_as_percent_of_their_mean_size": 1.1}, "rev-vdW-DF2 against r²SCAN+rVV10": {"on_each_member's_sign": {"agree": 2, "disagree": 0}, "on_each_pair's_order": {"agree": 1, "disagree": 0}, "mean_difference": -0.08, "mean_absolute_difference_as_percent_of_the_mean_size": 6.5, "mean_absolute_difference_in_changes_between_members_as_percent_of_their_mean_size": 2.2}, "RPBE against r²SCAN+rVV10": {"on_each_member's_sign": {"agree": 2, "disagree": 0}, "on_each_pair's_order": {"agree": 1, "disagree": 0}, "mean_difference": -0.07, "mean_absolute_difference_as_percent_of_the_mean_size": 5.7, "mean_absolute_difference_in_changes_between_members_as_percent_of_their_mean_size": 0.0}}}, {"quantity": "the largest rise on the whole way from the reactants to the products, any desorption included, in eV", "methods_and_checks": ["Plane-wave PAW DFT on slabs in VASP 6.6.1, with no zero-point terms. A learned potential proposed the structures, r²SCAN+rVV10 converged them, and any other method is a single point on those. This sort of step missed our check against measurements. Against 6 measured barriers to the desorption of H₂ from Si, Ge and diamond, and of HCl and HBr from Ge, with zero-point terms added and the lowest of our mechanisms for each, r²SCAN+rVV10 was off by 0.33 eV on average (15% of their mean size), and too high in 4. On the same structures the error was 0.34 eV (15%) in HSE06-D3(BJ), 0.43 eV (19%) in rev-vdW-DF2, 0.49 eV (21%) in RPBE. Of 8 differences over 0.3 eV between those cases, r²SCAN+rVV10 had the right sign in 8, and was off by 0.63 eV (39%) on average. Most of the references rest on desorption peaks with an assumed prefactor, and are uncertain by about 15%. The largest misses, on diamond, are each for one mechanism. These checks, and any counts of repeated searches, are from calculations in our DFT code, another code. On our DFT code's structures for 81 cases, VASP's barriers and energies differed from that code's by a mean 0.016 eV in r²SCAN+rVV10 (1.4% of their mean size), by 0.009 eV or less in HSE06-D3(BJ) and RPBE (under 1%), and by 0.031 eV in rev-vdW-DF2 (3%). In the 38 quickest of 64 cases that were repeated whole, r²SCAN+rVV10's values differed by a median 0.013 eV (1%). But three of those searches ended with another path or site, and had values up to fourfold, or 1.5 eV, apart. RPBE has no dispersion term, so can put a state that dispersion binds, as it does a large adsorbed molecule, far too high. The methods' agreement is therefore also counted without it."], "members": [{"member": "at two bonded surface atoms (Ga–H and P–H)", "note": "Its own record lists a doubt.", "r²SCAN+rVV10": 1.69, "HSE06-D3(BJ)": 1.76, "rev-vdW-DF2": 1.62, "RPBE": 1.62}, {"member": "at two top atoms that face each other across a trough (Ga–H and P–H)", "note": "Its own record lists a doubt.", "r²SCAN+rVV10": 0.77, "HSE06-D3(BJ)": 0.85, "rev-vdW-DF2": 0.68, "RPBE": 0.7}], "agreement": {"margin": 0.03, "all methods but RPBE": {"on_each_member's_sign": {"agree": 2, "disagree": 0}, "on_each_pair's_order": {"agree": 1, "disagree": 0}}, "all methods": {"on_each_member's_sign": {"agree": 2, "disagree": 0}, "on_each_pair's_order": {"agree": 1, "disagree": 0}}, "HSE06-D3(BJ) against r²SCAN+rVV10": {"on_each_member's_sign": {"agree": 2, "disagree": 0}, "on_each_pair's_order": {"agree": 1, "disagree": 0}, "mean_difference": 0.075, "mean_absolute_difference_as_percent_of_the_mean_size": 6.1, "mean_absolute_difference_in_changes_between_members_as_percent_of_their_mean_size": 1.1}, "rev-vdW-DF2 against r²SCAN+rVV10": {"on_each_member's_sign": {"agree": 2, "disagree": 0}, "on_each_pair's_order": {"agree": 1, "disagree": 0}, "mean_difference": -0.08, "mean_absolute_difference_as_percent_of_the_mean_size": 6.5, "mean_absolute_difference_in_changes_between_members_as_percent_of_their_mean_size": 2.2}, "RPBE against r²SCAN+rVV10": {"on_each_member's_sign": {"agree": 2, "disagree": 0}, "on_each_pair's_order": {"agree": 1, "disagree": 0}, "mean_difference": -0.07, "mean_absolute_difference_as_percent_of_the_mean_size": 5.7, "mean_absolute_difference_in_changes_between_members_as_percent_of_their_mean_size": 0.0}}}, {"quantity": "the reaction energy, in eV", "methods_and_checks": ["Plane-wave PAW DFT on slabs in VASP 6.6.1, with no zero-point terms. A learned potential proposed the structures, r²SCAN+rVV10 converged them, and any other method is a single point on those. This sort of step missed our check against measurements. Against 6 measured barriers to the desorption of H₂ from Si, Ge and diamond, and of HCl and HBr from Ge, with zero-point terms added and the lowest of our mechanisms for each, r²SCAN+rVV10 was off by 0.33 eV on average (15% of their mean size), and too high in 4. On the same structures the error was 0.34 eV (15%) in HSE06-D3(BJ), 0.43 eV (19%) in rev-vdW-DF2, 0.49 eV (21%) in RPBE. Of 8 differences over 0.3 eV between those cases, r²SCAN+rVV10 had the right sign in 8, and was off by 0.63 eV (39%) on average. Most of the references rest on desorption peaks with an assumed prefactor, and are uncertain by about 15%. The largest misses, on diamond, are each for one mechanism. These checks, and any counts of repeated searches, are from calculations in our DFT code, another code. On our DFT code's structures for 81 cases, VASP's barriers and energies differed from that code's by a mean 0.016 eV in r²SCAN+rVV10 (1.4% of their mean size), by 0.009 eV or less in HSE06-D3(BJ) and RPBE (under 1%), and by 0.031 eV in rev-vdW-DF2 (3%). In the 38 quickest of 64 cases that were repeated whole, r²SCAN+rVV10's values differed by a median 0.013 eV (1%). But three of those searches ended with another path or site, and had values up to fourfold, or 1.5 eV, apart. RPBE has no dispersion term, so can put a state that dispersion binds, as it does a large adsorbed molecule, far too high. The methods' agreement is therefore also counted without it."], "members": [{"member": "at two bonded surface atoms (Ga–H and P–H)", "note": "Its own record lists a doubt.", "r²SCAN+rVV10": 0.49, "HSE06-D3(BJ)": 0.54, "rev-vdW-DF2": 0.38, "RPBE": 0.18}, {"member": "at two top atoms that face each other across a trough (Ga–H and P–H)", "note": "Its own record lists a doubt.", "r²SCAN+rVV10": 0.11, "HSE06-D3(BJ)": 0.14, "rev-vdW-DF2": 0.04, "RPBE": -0.16}], "agreement": {"margin": 0.03, "all methods but RPBE": {"on_each_member's_sign": {"agree": 2, "disagree": 0}, "on_each_pair's_order": {"agree": 1, "disagree": 0}}, "all methods": {"on_each_member's_sign": {"agree": 1, "disagree": 1}, "on_each_pair's_order": {"agree": 1, "disagree": 0}}, "HSE06-D3(BJ) against r²SCAN+rVV10": {"on_each_member's_sign": {"agree": 2, "disagree": 0}, "on_each_pair's_order": {"agree": 1, "disagree": 0}, "mean_difference": 0.04, "mean_absolute_difference_as_percent_of_the_mean_size": 13.3, "mean_absolute_difference_in_changes_between_members_as_percent_of_their_mean_size": 5.3}, "rev-vdW-DF2 against r²SCAN+rVV10": {"on_each_member's_sign": {"agree": 2, "disagree": 0}, "on_each_pair's_order": {"agree": 1, "disagree": 0}, "mean_difference": -0.09, "mean_absolute_difference_as_percent_of_the_mean_size": 30.0, "mean_absolute_difference_in_changes_between_members_as_percent_of_their_mean_size": 10.5}, "RPBE against r²SCAN+rVV10": {"on_each_member's_sign": {"agree": 1, "disagree": 1}, "on_each_pair's_order": {"agree": 1, "disagree": 0}, "mean_difference": -0.29, "mean_absolute_difference_as_percent_of_the_mean_size": 96.7, "mean_absolute_difference_in_changes_between_members_as_percent_of_their_mean_size": 10.5}}}]}